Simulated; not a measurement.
{"material": "Ge/Si₀.₅₉₃₇₅Ge₀.₄₀₆₂₅ on Si(001)", "family": "junctions of silicon, germanium and tin", "design": {"substrate": "Si", "face": "001", "first": "Ge", "second": "Si0.59375Ge0.40625"}, "junction": "Ge/Si₀.₅₉₃₇₅Ge₀.₄₀₆₂₅ on Si(001)", "substrate": "Si", "face": "001", "method": "VASP. Each layer is strained to the substrate's lattice and relaxed in r²SCAN+rVV10. Its band edges are HSE06's, plus the shift that spin–orbit coupling gives the valence edge in r²SCAN. A superlattice of the two, relaxed in r²SCAN, lines them up. An alloy's conduction edge is the centre of its lowest unfolded valley. Its valence edge comes from the centre of its cell's three top levels, split again by the standard three-band formula, with its parents' calculated splitting under this strain and the cell's own strength of spin–orbit coupling.", "check_against_measurements": {"summary": "Against 19 measured junctions on (001), the barrier for holes missed by 0.10 eV on average, which passed narrowly. Most were measured by only one laboratory each, 17 have pure silicon as one side, and only three differ in tin, by up to 10%. The four barriers for electrons all join silicon to alloys with at most 35% germanium, so those in germanium-rich or tin alloys are unchecked, as are junctions of germanium with its tin alloys, the (110) face and the gaps.", "properties": {"barrier for holes": {"bar": "met", "least_change_taken_as_resolved": "0.2 eV"}, "barrier for electrons": {"bar": "missed, with only four measured junctions against the six needed, though those were 0.05 eV off on average", "least_change_taken_as_resolved": "0.2 eV"}}}, "limits": "The atoms are at rest and the interfaces abrupt. Each layer is taken as coherent and uniform, whether or not it could be grown so. This method's gaps are mostly too small, by up to about 0.3 eV in cubic III–V compounds, 0.5 in cubic II–VI ones and 0.9 in ZnO, so it can close a narrow gap that is really open. Against the centre of the top levels in cells of 256 atoms, in r²SCAN without spin–orbit coupling, an alloy's valence edge was mostly within 0.04 eV, but up to 0.12 too low in alloys of very unlike anions, whose highest, partly localised level lay up to 0.18 above it. The small cell also mixes the valleys, so the conduction edge can lie 0.3 eV above the cell's lowest level, and is then uncertain by about 0.1.", "definition": "A barrier is the step in energy that a carrier meets in passing from the first layer into the second, as the mean of the superlattice's two interfaces. For electrons it is the second layer's conduction edge less the first's, and for holes the first layer's valence edge less the second's.", "barriers_eV": {"HSE06": {"electrons": -0.257, "holes": 0.587}, "HSE06 with spin–orbit coupling": {"electrons": -0.257, "holes": 0.633}}, "alignment_as_calculated": "of type II, with electrons in the second layer and holes in the first, whose edges lie 0.20 eV apart (within the method's error of touching)", "first_layer": {"material": "Ge", "cell": "four atoms", "unstrained_a_by_Vegards_law_A": 5.65, "mean_strain_in_plane_percent": -3.86, "strain_along_growth_axis_percent": 2.84, "mean_tensile_stress_in_plane_GPa": -6.5, "mean_bond_lengths_A": {"Ge–Ge": 2.408}, "band_gap_eV": {"HSE06": 0.553, "HSE06 with spin–orbit coupling": 0.455}, "HSE06_valleys_above_conduction_edge_eV": {"Δ": [-0.0, -0.0, 0.68], "L": [0.13, 0.13, 0.13, 0.13], "X": [0.23, 0.23, 0.83], "Γ": [0.62]}, "r2SCAN_splitting_of_top_two_valence_bands_eV": 0.162, "structure_before_relaxing": {"cell_A": [[3.841, 0.0, 0.0], [0.0, 3.841, 0.0], [0.0, 0.0, 5.863]], "symbols": ["Ge", "Ge", "Ge", "Ge"], "positions_A": [[0.0, 0.0, 0.733], [1.92, 0.0, 2.199], [1.92, 1.92, 3.664], [0.0, 1.92, 5.13]]}, "structure_after_relaxing": {"cell_A": [[3.841, 0.0, 0.0], [0.0, 3.841, 0.0], [0.0, 0.0, 5.81]], "symbols": ["Ge", "Ge", "Ge", "Ge"], "positions_A": [[0.0, -0.0, 0.726], [1.92, 0.0, 2.179], [1.92, 1.92, 3.632], [-0.0, 1.92, 5.084]]}}, "second_layer": {"material": "Si0.59375Ge0.40625", "cell": "one special quasirandom structure of 32 atoms", "unstrained_a_by_Vegards_law_A": 5.521, "mean_strain_in_plane_percent": -1.61, "strain_along_growth_axis_percent": 0.97, "mean_tensile_stress_in_plane_GPa": -2.6, "mean_bond_lengths_A": {"Ge–Ge": 2.417, "Si–Ge": 2.381, "Si–Si": 2.343}, "band_gap_eV": {"HSE06": 0.883, "HSE06 with spin–orbit coupling": 0.831}, "HSE06_valleys_above_conduction_edge_eV": {"Δ": [0.0, 0.0, 0.21], "X": [0.14, 0.13, 0.3], "L": [0.71, 0.7, 0.72, 0.7], "Γ": [2.03]}, "splitting_of_top_two_valence_bands_from_its_parents_under_this_strain_eV": 0.078, "small_cells_own_highest_level_above_the_valence_edge_eV": 0.005, "structure_before_relaxing": {"cell_A": [[7.682, 0.0, 0.0], [0.0, 7.682, 0.0], [0.0, 0.0, 11.212]], "symbols": ["Ge", "Si", "Si", "Si", "Ge", "Ge", "Si", "Si", "Ge", "Si", "Si", "Si", "Si", "Si", "Si", "Ge", "Ge", "Si", "Ge", "Si", "Si", "Ge", "Ge", "Ge", "Si", "Si", "Si", "Ge", "Si", "Ge", "Ge", "Si"], "positions_A": [[0.0, 0.0, 0.701], [1.92, 0.0, 2.102], [1.92, 1.92, 3.504], [0.0, 1.92, 4.905], [0.0, 0.0, 6.307], [1.92, 0.0, 7.708], [1.92, 1.92, 9.11], [0.0, 1.92, 10.511], [0.0, 3.841, 0.701], [1.92, 3.841, 2.102], [1.92, 5.762, 3.504], [0.0, 5.762, 4.905], [0.0, 3.841, 6.307], [1.92, 3.841, 7.708], [1.92, 5.762, 9.11], [0.0, 5.762, 10.511], [3.841, 0.0, 0.701], [5.762, 0.0, 2.102], [5.762, 1.92, 3.504], [3.841, 1.92, 4.905], [3.841, 0.0, 6.307], [5.762, 0.0, 7.708], [5.762, 1.92, 9.11], [3.841, 1.92, 10.511], [3.841, 3.841, 0.701], [5.762, 3.841, 2.102], [5.762, 5.762, 3.504], [3.841, 5.762, 4.905], [3.841, 3.841, 6.307], [5.762, 3.841, 7.708], [5.762, 5.762, 9.11], [3.841, 5.762, 10.511]]}, "structure_after_relaxing": {"cell_A": [[7.682, 0.0, 0.0], [0.0, 7.682, 0.0], [0.0, 0.0, 11.149]], "symbols": ["Ge", "Si", "Si", "Si", "Ge", "Ge", "Si", "Si", "Ge", "Si", "Si", "Si", "Si", "Si", "Si", "Ge", "Ge", "Si", "Ge", "Si", "Si", "Ge", "Ge", "Ge", "Si", "Si", "Si", "Ge", "Si", "Ge", "Ge", "Si"], "positions_A": [[0.014, 0.027, 0.723], [1.917, 0.003, 2.146], [1.931, 1.929, 3.489], [0.032, 1.952, 4.861], [0.014, -0.008, 6.217], [1.946, -0.0, 7.685], [1.9, 1.952, 9.054], [0.029, 1.926, 10.448], [0.01, 3.816, 0.728], [1.944, 3.839, 2.12], [1.901, 5.755, 3.468], [0.009, 5.729, 4.84], [0.038, 3.848, 6.24], [1.918, 3.84, 7.656], [1.952, 5.729, 9.048], [0.033, 5.758, 10.441], [3.827, -0.031, 0.729], [5.766, -0.02, 2.115], [5.751, 1.931, 3.496], [3.809, 1.925, 4.889], [3.826, 0.025, 6.242], [5.736, 0.004, 7.631], [5.784, 1.929, 9.075], [3.81, 1.953, 10.476], [3.83, 3.869, 0.733], [5.737, 3.861, 2.09], [5.782, 5.75, 3.474], [3.834, 5.758, 4.868], [3.805, 3.818, 6.262], [5.765, 3.837, 7.603], [5.727, 5.752, 9.068], [3.807, 5.729, 10.469]]}}, "superlattice_before_relaxing": {"cell_A": [[7.682, 0.0, 0.0], [0.0, 7.682, 0.0], [0.0, 0.0, 34.155]], "symbols": ["Ge", "Ge", "Ge", "Ge", "Ge", "Ge", "Ge", "Ge", "Ge", "Ge", "Ge", "Ge", "Ge", "Ge", "Ge", "Ge", "Ge", "Ge", "Ge", "Ge", "Ge", "Ge", "Ge", "Ge", "Ge", "Ge", "Ge", "Ge", "Ge", "Ge", "Ge", "Ge", "Ge", "Ge", "Ge", "Ge", "Ge", "Ge", "Ge", "Ge", "Ge", "Ge", "Ge", "Ge", "Ge", "Ge", "Ge", "Ge", "Ge", "Si", "Si", "Si", "Ge", "Ge", "Si", "Si", "Ge", "Si", "Si", "Si", "Si", "Si", "Si", "Ge", "Ge", "Si", "Ge", "Si", "Si", "Ge", "Ge", "Ge", "Si", "Si", "Si", "Ge", "Si", "Ge", "Ge", "Si", "Ge", "Si", "Si", "Si", "Ge", "Si", "Si", "Si", "Ge", "Si", "Ge", "Si", "Si", "Si", "Si", "Ge"], "positions_A": [[0.0, 0.0, 0.726], [1.92, 0.0, 2.179], [1.92, 1.92, 3.632], [0.0, 1.92, 5.084], [0.0, 0.0, 6.537], [1.92, 0.0, 7.989], [1.92, 1.92, 9.442], [0.0, 1.92, 10.895], [0.0, 0.0, 12.347], [1.92, 0.0, 13.8], [1.92, 1.92, 15.252], [0.0, 1.92, 16.705], [0.0, 3.841, 0.726], [1.92, 3.841, 2.179], [1.92, 5.762, 3.632], [0.0, 5.762, 5.084], [0.0, 3.841, 6.537], [1.92, 3.841, 7.989], [1.92, 5.762, 9.442], [0.0, 5.762, 10.895], [0.0, 3.841, 12.347], [1.92, 3.841, 13.8], [1.92, 5.762, 15.252], [0.0, 5.762, 16.705], [3.841, 0.0, 0.726], [5.762, 0.0, 2.179], [5.762, 1.92, 3.632], [3.841, 1.92, 5.084], [3.841, 0.0, 6.537], [5.762, 0.0, 7.989], [5.762, 1.92, 9.442], [3.841, 1.92, 10.895], [3.841, 0.0, 12.347], [5.762, 0.0, 13.8], [5.762, 1.92, 15.252], [3.841, 1.92, 16.705], [3.841, 3.841, 0.726], [5.762, 3.841, 2.179], [5.762, 5.762, 3.632], [3.841, 5.762, 5.084], [3.841, 3.841, 6.537], [5.762, 3.841, 7.989], [5.762, 5.762, 9.442], [3.841, 5.762, 10.895], [3.841, 3.841, 12.347], [5.762, 3.841, 13.8], [5.762, 5.762, 15.252], [3.841, 5.762, 16.705], [0.014, 0.027, 18.154], [1.917, 0.003, 19.577], [1.931, 1.929, 20.921], [0.032, 1.952, 22.293], [0.014, 7.674, 23.648], [1.946, 7.682, 25.116], [1.9, 1.952, 26.486], [0.029, 1.926, 27.88], [0.01, 3.816, 18.16], [1.944, 3.839, 19.551], [1.901, 5.755, 20.9], [0.009, 5.729, 22.271], [0.038, 3.848, 23.671], [1.918, 3.84, 25.087], [1.952, 5.729, 26.479], [0.033, 5.758, 27.872], [3.827, 7.651, 18.161], [5.766, 7.662, 19.547], [5.751, 1.931, 20.927], [3.809, 1.925, 22.32], [3.826, 0.025, 23.673], [5.736, 0.004, 25.062], [5.784, 1.929, 26.506], [3.81, 1.953, 27.907], [3.83, 3.869, 18.164], [5.737, 3.861, 19.521], [5.782, 5.75, 20.905], [3.834, 5.758, 22.299], [3.805, 3.818, 23.693], [5.765, 3.837, 25.034], [5.727, 5.752, 26.499], [3.807, 5.729, 27.9], [0.014, 0.027, 29.303], [1.917, 0.003, 30.726], [1.931, 1.929, 32.069], [0.032, 1.952, 33.441], [0.01, 3.816, 29.309], [1.944, 3.839, 30.7], [1.901, 5.755, 32.049], [0.009, 5.729, 33.42], [3.827, 7.651, 29.31], [5.766, 7.662, 30.695], [5.751, 1.931, 32.076], [3.809, 1.925, 33.469], [3.83, 3.869, 29.313], [5.737, 3.861, 30.67], [5.782, 5.75, 32.054], [3.834, 5.758, 33.448]]}, "superlattice_after_relaxing": {"cell_A": [[7.682, 0.0, 0.0], [0.0, 7.682, 0.0], [0.0, 0.0, 34.155]], "symbols": ["Ge", "Ge", "Ge", "Ge", "Ge", "Ge", "Ge", "Ge", "Ge", "Ge", "Ge", "Ge", "Ge", "Ge", "Ge", "Ge", "Ge", "Ge", "Ge", "Ge", "Ge", "Ge", "Ge", "Ge", "Ge", "Ge", "Ge", "Ge", "Ge", "Ge", "Ge", "Ge", "Ge", "Ge", "Ge", "Ge", "Ge", "Ge", "Ge", "Ge", "Ge", "Ge", "Ge", "Ge", "Ge", "Ge", "Ge", "Ge", "Ge", "Si", "Si", "Si", "Ge", "Ge", "Si", "Si", "Ge", "Si", "Si", "Si", "Si", "Si", "Si", "Ge", "Ge", "Si", "Ge", "Si", "Si", "Ge", "Ge", "Ge", "Si", "Si", "Si", "Ge", "Si", "Ge", "Ge", "Si", "Ge", "Si", "Si", "Si", "Ge", "Si", "Si", "Si", "Ge", "Si", "Ge", "Si", "Si", "Si", "Si", "Ge"], "positions_A": [[0.003, -0.001, 0.684], [1.912, -0.002, 2.162], [1.916, 1.919, 3.617], [0.001, 1.921, 5.078], [-0.001, -0.001, 6.531], [1.921, -0.0, 7.985], [1.92, 1.92, 9.441], [-0.001, 1.919, 10.899], [0.0, -0.0, 12.358], [1.925, 0.0, 13.811], [1.93, 1.923, 15.266], [-0.001, 1.921, 16.704], [0.002, 3.843, 0.693], [1.915, 3.843, 2.166], [1.918, 5.763, 3.62], [-0.001, 5.762, 5.075], [-0.001, 3.842, 6.531], [1.921, 3.841, 7.986], [1.92, 5.762, 9.442], [-0.0, 5.763, 10.898], [0.0, 3.841, 12.353], [1.922, 3.839, 13.806], [1.923, 5.758, 15.26], [0.004, 5.761, 16.711], [3.839, 0.02, 0.717], [5.771, 0.004, 2.156], [5.766, 1.919, 3.618], [3.841, 1.921, 5.071], [3.842, -0.0, 6.528], [5.761, 0.0, 7.986], [5.762, 1.92, 9.441], [3.842, 1.92, 10.896], [3.841, 0.0, 12.352], [5.757, -0.001, 13.812], [5.753, 1.923, 15.265], [3.842, 1.941, 16.738], [3.839, 3.822, 0.716], [5.767, 3.838, 2.16], [5.764, 5.763, 3.612], [3.842, 5.761, 5.071], [3.842, 3.841, 6.529], [5.761, 3.841, 7.987], [5.762, 5.762, 9.441], [3.841, 5.762, 10.897], [3.841, 3.84, 12.35], [5.76, 3.841, 13.807], [5.759, 5.758, 15.268], [3.837, 5.736, 16.727], [0.001, 0.003, 18.166], [1.917, 0.004, 19.572], [1.929, 1.93, 20.916], [0.034, 1.953, 22.295], [0.015, 7.673, 23.648], [1.946, 7.682, 25.118], [1.901, 1.953, 26.487], [0.031, 1.927, 27.882], [0.002, 3.839, 18.163], [1.949, 3.838, 19.539], [1.904, 5.753, 20.894], [0.011, 5.727, 22.269], [0.04, 3.849, 23.671], [1.918, 3.841, 25.088], [1.953, 5.728, 26.481], [0.035, 5.757, 27.874], [3.841, 7.675, 18.176], [5.766, 7.662, 19.568], [5.753, 1.935, 20.936], [3.806, 1.926, 22.319], [3.824, 0.026, 23.672], [5.735, 0.004, 25.063], [5.783, 1.93, 26.509], [3.809, 1.956, 27.913], [3.839, 3.844, 18.157], [5.733, 3.861, 19.527], [5.779, 5.747, 20.912], [3.831, 5.758, 22.301], [3.803, 3.817, 23.693], [5.765, 3.837, 25.033], [5.725, 5.752, 26.502], [3.805, 5.727, 27.906], [0.018, 0.028, 29.304], [1.917, 0.005, 30.734], [1.929, 1.925, 32.088], [0.021, 1.926, 33.447], [0.011, 3.816, 29.314], [1.941, 3.839, 30.716], [1.892, 5.759, 32.064], [-0.003, 5.756, 33.433], [3.824, 7.651, 29.312], [5.766, 7.663, 30.687], [5.753, 1.923, 32.073], [3.82, 1.92, 33.465], [3.828, 3.869, 29.325], [5.741, 3.861, 30.677], [5.791, 5.76, 32.047], [3.845, 5.764, 33.429]]}, "run_times": ["r²SCAN+rVV10 relaxation of a strained layer in VASP, 2 runs (4 to 32 atoms): 154 to 846 s each on 16 vCPUs (Intel Xeon).", "r²SCAN and HSE06 levels of a strained layer in VASP, 2 runs (4 to 32 atoms): 197 to 1,617 s each on 16 vCPUs (AMD EPYC).", "r²SCAN levels of a strained layer, without and with spin–orbit coupling, in VASP, 2 runs (4 to 32 atoms): 65 to 429 s each on 16 vCPUs (Intel Xeon).", "r²SCAN relaxation of the superlattice in VASP (96 atoms): 1,057 s on 60 vCPUs (Intel Xeon)."]}